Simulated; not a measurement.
{"formula": "RhAs3", "space_group": "Im-3", "property": "the elastic constants, and the bulk, shear and Young's moduli", "method": {"name": "small strains, starting from the crystal as relaxed in optB86b-vdW", "program": "VASP 6.6.1", "run_in": "optB86b-vdW", "as_run": ["VASP strained the relaxed crystal, in optB86b-vdW."], "in_general": "The cell is strained slightly along each independent direction, its atoms are relaxed, and the elastic constants are read from the stresses, in the ground state's own method and magnetic order. The moduli are Hill's means for a dense polycrystal at 0 K. They say how a perfect crystal gives at first, and nothing of when it yields or breaks. Our DFT code, VASP or ABINIT gives the forces and stresses, and our own scripts fit the constants to them. Outside our DFT code they also relax the atoms, and they correct VASP's stress for its cutoff."}, "notes": ["VASP strained the relaxed crystal, in optB86b-vdW."], "values": {"bulk_modulus_in_GPa": 122, "shear_modulus_in_GPa": 75, "Young's_modulus_in_GPa": 188}, "structure": {"cell": {"a": 8.518}, "sites": [["Rh", "8c", 0.25, 0.25, 0.25], ["As", "24g", 0, 0.1465, 0.348]], "relaxed_in": "optB86b-vdW", "starting_structure": "a measured one from the Crystallography Open Database"}, "notes_on_the_results": {"notes": ["Elastic constants in GPa (atoms relaxed under strains of about 2%): C₁₁ = 232, C₁₂ = 67.3, C₄₄ = 71.2.", "A polycrystal, by Hill's mean: bulk modulus 122 GPa, shear modulus 75.5 GPa, Young's modulus 188 GPa, Poisson's ratio 0.24."]}, "run_times": {"this_calculation": ["The learned potential PET-OMat, finite-difference Hessian to precondition DFT's relaxation, 2 runs (16 atoms): 9 to 10 s each on 4 vCPUs (AMD EPYC).", "VASP, optB86b-vdW relaxation in a fixed cell for the elastic constants, 2 runs (16 atoms, 8×8×8 k-mesh, 3 steps): 24 min each on 32 vCPUs (AMD EPYC).", "Together these used 25 vCPU-hours."]}}